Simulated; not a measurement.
{"formula": "Mg4Pd3Cu", "space_group": "R-3m", "property": "relaxed structure and formation energy", "method": {"name": "r²SCAN", "program": "dft", "known_error": "On alloys and other crystals with few anions or none in our tests, it missed measured formation enthalpies by 0.05 eV per atom and volumes by 1.5% on average. Its competing phases and elements may have used one too. Put on one zero, their energies agreed within 0.13 meV per atom in nine of ten, but about one magnetic run in fifty ended in another state."}, "notes": ["A learned potential took the relaxation's first steps, and DFT finished it. No distortion of lower symmetry was looked for, except any that an order of spins or orbitals brings, so the crystal may be unstable against one.", "The hull is built from a list of measured and predicted phases of these elements, in the same method. Most of those were relaxed by a learned potential and then loosely by DFT, which in a few left the potential's cell as it was.", "In our tests the cohesive energies of 22 transition metals missed by 0.4 eV per atom on average, and a compound carries its elements' errors in proportion.", "The states at the Fermi level are averaged over about 0.1 eV.", "A label such as Mg1 counts that element's sites, in the structure's order.", "Our list of phases has no other structure of this formula, so none was compared."], "values": {"formation_energy_eV_per_atom": -0.551, "energy_above_hull_meV_per_atom": 20, "cohesive_energy_eV_per_atom": 3.43, "band_gap_eV": 0.0, "states_at_fermi_level_per_eV_per_atom": 0.33, "unenhanced_sommerfeld_coefficient_mJ_per_K2_per_mol_of_atoms": 0.78, "density_g_per_cm3": 6.37, "volume_Å3_per_atom": 15.63, "magnetic_order": "none", "dimensions_of_bonding": 3, "is_polar": false, "nearest_neighbours_Å": {"Mg–Pd": 2.71, "Mg–Cu": 2.73}, "neighbours": {"Mg1": "5 Pd (1 at 2.71, 3 at 2.72 and 1 at 2.73 Å), 3 Cu at 2.73 Å and 6 Mg at 3.15 Å", "Mg2": "7 Pd (3 at 2.73, 3 at 2.74 and 1 at 2.75 Å), 1 Cu at 2.74 Å and 6 Mg at 3.15 Å", "Pd1": "8 Mg at 2.73 Å and 6 Pd at 3.16 Å", "Pd2": "8 Mg at 2.71 to 2.75 Å, 3 Cu at 3.14 Å and 3 Pd at 3.16 Å", "Cu": "8 Mg (6 at 2.73 and 2 at 2.74 Å) and 6 Pd at 3.14 Å"}, "lowest_mixture_of_other_formulas": [{"formula": "MgPd", "space_group": "Pm-3m", "share_of_atoms": 0.625, "formation_energy_eV_per_atom": -0.717, "structure_is_from": "the Materials Project"}, {"formula": "MgCu2", "space_group": "Fd-3m", "share_of_atoms": 0.188, "formation_energy_eV_per_atom": -0.126, "structure_is_from": "the Materials Project"}, {"formula": "Mg2Pd", "space_group": "Fd-3m", "share_of_atoms": 0.188, "formation_energy_eV_per_atom": -0.528, "structure_is_from": "the Materials Project"}], "energy_above_that_mixture_meV_per_atom": 20}, "structure": {"cell": {"a": 4.452, "c": 21.854}, "sites": [["Mg", "6c", 0, 0, 0.1249], ["Mg", "6c", 0, 0, 0.3748], ["Pd", "3a", 0, 0, 0], ["Pd", "6c", 0, 0, 0.2488], ["Cu", "3b", 0, 0, 0.5]], "relaxed_in": "r²SCAN", "before_relaxation": {"source": "a calculated one from the Alexandria database", "space_group": "R-3m", "cell": {"a": 4.505, "c": 21.995}, "sites": [["Mg", "6c", 0, 0, 0.1248], ["Mg", "6c", 0, 0, 0.3747], ["Pd", "3a", 0, 0, 0], ["Pd", "6c", 0, 0, 0.2487], ["Cu", "3b", 0, 0, 0.5]]}}, "notes_on_the_results": {"notes": ["The formation energy is relative to hcp Mg, fcc Pd (ferromagnetic in r²SCAN, unlike the real metal; the moments lower it by about 10 meV per atom) and fcc Cu.", "The relaxed crystal is itself among the listed phases, one from Alexandria.", "No lower state came from starting with parallel spins."]}, "run_times": {"relaxation_and_ground_state": ["The learned potential PET-MAD, first guess at the structure, which DFT may not use (8 atoms): 17 s on 4 vCPUs (AMD EPYC).", "r²SCAN single point, 5 runs (8 atoms): from 4 s (256 k-points, light settings) to 23 s (864 k-points) on 4 vCPUs (Intel Xeon), summing to 50 s.", "r²SCAN relaxation, 2 runs (8 atoms, 4 steps): 9 s (338 k-points) and 14 s (864 k-points) on 4 vCPUs.", "r²SCAN single point with band energies (8 atoms, 392 k-points, bands at 180 k-points): 35 s on 4 vCPUs (Intel Xeon Platinum 8259CL).", "Together these used 8.3 vCPU-minutes."]}}